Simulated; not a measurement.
{"formula": "AuTeO4", "space_group": "P2_1/c", "property": "magnetic ground state among collinear orders", "method": {"name": "r²SCAN", "program": "dft", "known_error": "On oxides and halides that come out as metals without a U in our tests, it told rightly whether a magnet has a net moment or is an antiferromagnet in 25 of 44, and gave moments to 32 of 38 that have no magnetic order. Its competing phases and elements may have used any of our builds. Put on one zero, their energies agreed within 0.13 meV per atom in nine of ten, but about one magnetic run in fifty ended in another state."}, "notes": ["The moments are spins alone, and a site's is that within a sphere whose radius is about 0.4 of its atom's shortest bond.", "The values with spin–orbit coupling rest on a further run, with no atom moved and the spins started along c. All the others leave it out.", "Without a U, r²SCAN can turn an insulating oxide or halide with moments into a metal.", "r²SCAN can give a metal moments that are too large, or that the real one lacks, and can choose the wrong order."], "caution": "Some of these results are doubtful; see the notes after them.", "values": {"magnetic_order": "antiferromagnetic", "kind_of_order_is_decided_in_this_method": true, "net_moment_μB_per_formula_unit": 0.0, "site_moments_μB": {"Au": [0.36, -0.36]}, "with_spin_orbit": {"sizes_of_spin_moments_μB": {"Au": 0.33}}, "without_it_on_the_same_k_points": {"sizes_of_spin_moments_μB": {"Au": 0.36}}, "list_of_orders": [{"order": "the ground state's order (spins opposed in all of the Au–Au pairs at 3.62 Å, none at 4.83 Å and none at 5.78 Å)", "energy_meV_per_magnetic_atom": -27}, {"order": "spins opposed in all of the Au–Au pairs at 3.62 Å, none at 4.83 Å and all at 5.78 Å", "energy_meV_per_magnetic_atom": -24}, {"order": "spins opposed in half of the Au–Au pairs at 3.62 Å, all at 4.83 Å and none at 5.78 Å", "energy_meV_per_magnetic_atom": -13.2}, {"order": "spins opposed in half of the Au–Au pairs at 3.62 Å, all at 4.83 Å and all at 5.78 Å", "energy_meV_per_magnetic_atom": -8.5}, {"order": "no moments", "energy_meV_per_magnetic_atom": 0}]}, "structure": {"cell": {"a": 5.807, "b": 4.825, "c": 5.392, "beta": 105.66}, "sites": [["Au", "2a", 0, 0, 0], ["Te", "2d", 0.5, 0, 0.5], ["O", "4e", 0.1763, 0.1372, 0.3707], ["O", "4e", 0.3986, 0.6809, 0.2776]], "relaxed_in": "r²SCAN", "starting_structure": "a calculated one from the Alexandria database"}, "ground_state": {"method": "r²SCAN", "program": "dft", "energy_above_hull_meV_per_atom": 72}, "notes_on_the_results": {"notes": ["By their coarse meshes of k-points, the list's energies can be several meV off.", "Spins are opposed in all of the Au–Au pairs at 3.62 Å and in none at 4.83 Å. The spins form alternating (001) layers, 2.6 Å apart.", "This is the lowest state found from 12 collinear starts. The list's distances and energies, per Au, are from rougher runs with fewer k-points, on the structure relaxed from parallel spins. With the two compared states relaxed and with the full k-points, this state lies 31 meV per Au below the state without moments. The list leaves out further states, from −7.0 up."]}}